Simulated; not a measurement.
{"formula": "Cu3Nb(PO4)4", "space_group": "Pm", "property": "Bader charges", "method": {"name": "r²SCAN, with Bader's analysis of the density", "program": "our DFT code", "known_error": "In our tests on over 100 crystals, our DFT code's and VASP's mean charges of an element differed by 0.01 e in the median, and by about 0.3 e at most, in perchlorates, where our DFT code's match a calculation with all the electrons."}, "notes": ["Sites are numbered by element in the order of the structure's list, and are given only where an element's atoms differ by 0.05 e or more.", "A Bader charge is not an oxidation state: in a salt it's usually smaller, and in an alloy it also counts how the atoms share the space.", "Our own script averages the atoms' charges, and gives any maximum of the density on a bond between two like atoms of a non-metal or metalloid to those atoms.", "Electrons between the atoms, as in an electride, count as an atom's unless the density has a maximum there.", "The remaining notes are on the crystal's structure and ground state.", "Without a U, r²SCAN can turn an insulating oxide or halide with moments into a metal.", "r²SCAN can give a metal moments that are too large, or that the real one lacks, and can choose the wrong order."], "caution": "The crystal's structure or ground state is in some doubt; see the notes after the results.", "values": {"mean_charges_e": {"Cu": 1.42, "Nb": 2.92, "P": 3.86, "O": -1.41}, "charges_of_unlike_sites_e": {"Cu1": 1.5, "Cu2": 1.32, "Cu3": 1.43, "O1": -1.46, "O2": -1.42, "O3": -1.42, "O4": -1.45, "O5": -1.33, "O6": -1.47, "O7": -1.44, "O8": -1.43, "O9": -1.42, "O10": -1.42, "O11": -1.37, "O12": -1.39}, "mean_basin_volumes_Å3": {"Cu": 9.2, "Nb": 9.3, "P": 2.8, "O": 14.5}}, "structure": {"cell": {"a": 4.863, "b": 5.905, "c": 9.736, "beta": 90.91}, "sites": [["Cu", "1a", 0, 0, 0], ["Cu", "1a", 0.3284, 0, 0.5214], ["Cu", "1b", 0.522, 0.5, 0.9502], ["Nb", "1b", 0.8806, 0.5, 0.445], ["P", "1a", 0.5382, 0, 0.8234], ["P", "1a", 0.8519, 0, 0.3136], ["P", "1b", 0.0495, 0.5, 0.1206], ["P", "1b", 0.3077, 0.5, 0.6411], ["O", "1a", 0.1565, 0, 0.3478], ["O", "1a", 0.2289, 0, 0.8438], ["O", "1a", 0.58, 0, 0.6669], ["O", "1a", 0.779, 0, 0.1642], ["O", "1b", 0.0963, 0.5, 0.2852], ["O", "1b", 0.2808, 0.5, 0.7918], ["O", "1b", 0.6035, 0.5, 0.5902], ["O", "1b", 0.7385, 0.5, 0.1109], ["O", "2c", 0.1951, 0.2924, 0.0626], ["O", "2c", 0.147, 0.3041, 0.5648], ["O", "2c", 0.6957, 0.2022, 0.8913], ["O", "2c", 0.7145, 0.2106, 0.3878]], "relaxed_in": "r²SCAN", "starting_structure": "a calculated one from the Materials Project"}, "ground_state": {"method": "r²SCAN", "program": "our DFT code", "energy_above_hull_meV_per_atom": 79, "magnetic_order": "ferrimagnetic", "kind_of_order_is_decided_in_this_method": false}, "notes_on_the_results": {"notes": ["The remaining notes are on the crystal's structure and ground state.", "The magnetic order is undecided, since the lowest states are too close to rank with confidence.", "The gap depends on the order: in r²SCAN and on the same k-points, another state, with opposed spins and no net moment, has a gap of 0.21 eV."]}, "run_times": {"this_property": ["Our DFT code, r²SCAN single point with Bader charges (24 atoms, 336 k-points, spin-polarised): 2.3 min on 16 vCPUs (AMD EPYC)."]}}